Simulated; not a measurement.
{"formula": "RbYHg2F8", "space_group": "C2/m", "property": "refractive index and optical absorption", "method": {"name": "r²SCAN by independent particles, moved to HSE06's gap, without excitons, local fields, phonons or spin–orbit coupling", "program": "dft", "known_error": "In our tests on 54 crystals with direct gaps over 1.2 eV, it missed the refractive index measured below the gap by 3% on average, while Abbe numbers were about a quarter too high, and absorption near the edge was often only half the measured."}, "notes": ["If p, d or f levels of Hg form a band edge, spin–orbit coupling mixes them, which can brighten a weak or forbidden transition, though not one that parity forbids, and can shrink the spread between polarisations.", "The onsets rest on HSE06's gap, which is too narrow in such halides, and leave out excitons, which lower a real edge and so take back part of that error. In our tests on five, that gap lay from 1.5 eV under the measured edge of absorption to 0.3 above it.", "The remaining notes are on the crystal's structure and ground state.", "The gap of a halide in r²SCAN is typically 25 to 35% too narrow, by our tests.", "With spin–orbit coupling a gap in r²SCAN is usually too narrow, so it needn't be nearer the real one than the gap without."], "caution": "Some of these results are doubtful; see the notes after them.", "values": {"refractive_index_at_long_wavelengths": 1.59, "electronic_permittivity": 2.53, "refractive_index_at_589_nm": 1.61, "refractive_index_at_589_nm_by_polarisation": {"along b": 1.6, "at 21° from c": 1.61, "at 13° from a": 1.62}, "birefringence_at_long_wavelengths": 0.014, "birefringence_at_589_nm": 0.016, "abbe_number": 47, "onset_of_direct_absorption_at_1_per_μm_eV": 5.03, "onset_above_band_gap_eV": 0.58, "onset_of_direct_absorption_at_10_per_μm_eV": 5.67, "direct_absorption_at_589_nm_per_μm": 0, "efficiency_of_an_ideal_solar_cell_0.5_μm_thick_by_direct_absorption_percent": 0.0}, "structure": {"cell": {"a": 12.107, "b": 3.855, "c": 8.349, "beta": 98.45}, "sites": [["Rb", "2a", 0, 0, 0], ["Y", "2c", 0, 0, 0.5], ["Hg", "4i", 0.2693, 0, 0.2034], ["F", "4i", 0.1133, 0, 0.3122], ["F", "4i", 0.1176, 0, 0.7472], ["F", "4i", 0.3279, 0, 0.9533], ["F", "4i", 0.3972, 0, 0.4538]], "relaxed_in": "r²SCAN", "starting_structure": "a calculated one from the Alexandria database"}, "ground_state": {"method": "r²SCAN", "program": "dft", "energy_above_hull_meV_per_atom": 64, "magnetic_order": "none"}, "notes_on_the_results": {"notes": ["Every transition is moved up by 1.38 eV, which makes the least direct gap 4.52 eV, as in HSE06. The band gap in HSE06 is 4.45 eV, and without phonons nothing is absorbed between the two.", "The transition across r²SCAN's least direct gap, at Γ, is forbidden or nearly so: its Kane energy 2|p|²/m is under 0.01 eV. No transition at that point up to 3.0 eV higher has a mean Kane energy of 1 eV.", "Direct absorption that is under 1 per μm, but can still matter in a thick piece, begins at the least direct gap of 4.52 eV.", "Some polarisation reaches 1 per μm at 4.94 eV, and at 5.19 eV all of them do, a spread of 0.25 eV. The first polarisation lies at 22° from a and the last at 7° from c, 84° apart.", "Up to 12 eV, the mean ε₂, smoothed by 0.1 eV, has a peak of 1.3 at 6.4 eV.", "Spin–orbit coupling, which is left out, narrows the least direct gap by 0.12 eV, and may move the onsets by as much.", "The remaining notes are on the crystal's structure and ground state.", "The crystal's relaxation began in space group P-1 with 12 atoms in the primitive cell, and ended within 0.03 Å of the higher symmetry of space group C2/m."]}, "run_times": {"this_property": ["HSE06 single point with band energies (12 atoms, 30 k-points, bands at 6 k-points): 33 s on 16 vCPUs (Intel Xeon).", "r²SCAN single point with independent-particle optics (12 atoms, 96 k-points, 48-point k-mesh for the optics, 103 bands, k·p interpolation between the k-points): 1.8 min on 4 vCPUs (Intel Xeon).", "r²SCAN single point with independent-particle optics (12 atoms, 96 k-points, 1 k-point for the optics, 26 empty bands): 37 s on 4 vCPUs (Intel Xeon).", "Together these used 19 vCPU-minutes."]}}